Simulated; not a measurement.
{"formula": "Sr2RhIrO6", "space_group": "C2/m", "property": "surface energy and work function", "of": {"face": "(0 1 0)", "termination": "Sr2RhIrO6, with Sr2RhIrO6 at 1.60 Å beneath it as cut"}, "method": {"name": "r²SCAN on a slab", "program": "dft", "known_error": "In our r²SCAN tests on four faces of Fe and Ni, work functions were 0.25 to 1.0 eV too low, and Fe's mean surface energy matched measurement; other magnets' are untested."}, "notes": ["The slab was started in the crystal's magnetic order, and no other was tried at the face.", "The surface stress is rough: in our test on one face of a metal, it went from 0.8 to 1.9 N/m with the mesh and the thickness.", "The moments are sizes, for each element's outermost atoms, however deep those lie. Each is within a sphere whose radius is about 0.4 of its atom's shortest bond, so a change in that bond at the face changes the value by that alone.", "The cut breaks 15.7 Sr–O (2.48 to 2.60 Å), 5.2 Ir–O (2.04 Å) and 5.2 Rh–O (2.05 Å) bonds per nm², for the two new faces together.", "The slab is bare and stoichiometric. A learned potential (PET-OMat) chose its cut and starting positions, from which r²SCAN relaxed it. A reconstruction may have been missed, and no other thickness was tried.", "The values leave out spin–orbit coupling.", "The remaining notes are on the crystal's structure and ground state.", "Without a U, r²SCAN can turn an insulating oxide or halide with moments into a metal.", "The magnetic orders were compared without spin–orbit coupling, which is strong on Rh and Ir, and can change which is lowest.", "r²SCAN can give a metal moments that are too large, or that the real one lacks, and can choose the wrong order."], "caution": "Some of these results are doubtful; see the notes after them.", "values": {"surface_energy_J_per_m2": 1.75, "work_function_eV": 3.65, "tensile_surface_stress_averaged_over_directions_N_per_m": -0.4, "outer_atoms_move_out_from_slab_middle_A": {"Sr": 0.18, "Rh": -0.12, "Ir": -0.09, "O": {"least": -0.3, "greatest": 0.66}}, "moment_within_spheres_of_topmost_atoms_μB": {"Rh": 0.66, "Ir": 0.33}, "their_moment_within_spheres_in_the_crystal_μB": {"Rh": 0.35, "Ir": 0.57}}, "structure": {"cell": {"a": 10.175, "b": 3.204, "c": 7.494, "beta": 90.21}, "sites": [["Sr", "4i", 0.2488, 0, 0.2451], ["Rh", "2a", 0, 0, 0], ["Ir", "2c", 0, 0, 0.5], ["O", "4i", 0.0649, 0, 0.7458], ["O", "4i", 0.3788, 0, 0.9543], ["O", "4i", 0.3807, 0, 0.546]], "relaxed_in": "r²SCAN", "starting_structure": "a guess, made by putting other elements into another crystal's structure, and relaxing or resizing it with learned potentials", "slab": {"atoms": 70, "thickness_A": 11.2, "surface_cell": {"a": 7.49, "b": 10.17, "gamma": 89.8}}}, "ground_state": {"method": "r²SCAN", "program": "dft", "energy_above_hull_meV_per_atom": 0, "magnetic_order": "ferromagnetic", "kind_of_order_is_decided_in_this_method": false}, "notes_on_the_results": {"notes": ["Relaxing moves O atoms by up to 1.2 Å, so the values are of a face that has rearranged, and may no longer end as it was cut.", "The remaining notes are on the crystal's structure and ground state.", "The magnetic order is undecided, since the lowest states are too close to rank with confidence.", "Spin–orbit coupling takes the ground state's density of states at the Fermi level from 0.21 to 0.29 per eV per atom."]}, "run_times": {"this_property": ["The learned potential PET-OMat, first guess at the structure, which DFT may not use (10 atoms): 8 s on 4 vCPUs (AMD EPYC).", "The learned potential PET-OMat, screening and relaxations of candidate slabs, 3 runs (at most 96 atoms): from 42 s (1 face) to 4.3 min (14 faces) on 16 vCPUs (AMD EPYC), summing to 6.1 min.", "r²SCAN relaxation in a fixed cell, 5 runs (spin-polarised, cell with vacuum): from 56 s (20 atoms, 84 k-points, 5 steps) to 2.8 min (70 atoms, 20 k-points, 6 steps) on 16 vCPUs (AMD EPYC), summing to 10 min.", "r²SCAN single point, 8 runs (spin-polarised): from 58 s (10 atoms, 2,601 k-points) to 3.8 min (70 atoms, 48 k-points, cell with vacuum) on 16 vCPUs (AMD EPYC), summing to 17 min.", "Together these used 8.9 vCPU-hours.", "These runs were for 4 cuts of its faces together."]}}